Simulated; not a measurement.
{"formula": "BaNi2SbAs", "space_group": "P4/nmm", "property": "electric field gradients and quadrupole couplings", "method": {"name": "r²SCAN", "program": "our DFT code", "known_error": "In our tests on 74 crystals, 83 quadrupole couplings of various elements lay typically 10% from the measured ones, and within 25% four times in five, though small ones can be far off."}, "notes": ["The gradients are for atoms at rest. Vzz is the tensor's principal value of largest size. A coupling is the size of eQVzz/h, for the isotope's tabulated quadrupole moment Q (Stone, IAEA, INDC(NDS)-0833, 2021). A site's number counts its element's sites in the structure's order.", "Spin–orbit coupling is left out, which can move the gradients at and beside Sb. In our tests it moved some heavy elements' by next to nothing, and Bi's in Bi₂Se₃ by over half."], "caution": "Some of these results are doubtful; see the notes after them.", "values": {"sites": {"Ba": {"Vzz_1e21_V_per_m2": -1.17, "asymmetry": 0.0, "isotope": "137Ba", "quadrupole_coupling_size_MHz": 6.65, "highest_NQR_line_MHz": 3.33}, "Ni1": {"Vzz_1e21_V_per_m2": -0.14, "asymmetry": 0.0, "isotope": "61Ni", "quadrupole_coupling_size_MHz": 0.56, "highest_NQR_line_MHz": 0.28}, "Ni2": {"Vzz_1e21_V_per_m2": -2.73, "asymmetry": 0.0, "isotope": "61Ni", "quadrupole_coupling_size_MHz": 10.7, "highest_NQR_line_MHz": 5.34}, "Sb": {"Vzz_1e21_V_per_m2": 7.87, "asymmetry": 0.0, "isotope": "121Sb", "quadrupole_coupling_size_MHz": 103, "highest_NQR_line_MHz": 31.0}, "As": {"Vzz_1e21_V_per_m2": -13.8, "asymmetry": 0.0, "Vzz_axis": "along c", "isotope": "75As", "quadrupole_coupling_size_MHz": 104, "highest_NQR_line_MHz": 52.0}}}, "structure": {"origin_choice": 2, "cell": {"a": 4.47, "c": 10.268}, "sites": [["Ba", "2c", 0.25, 0.25, 0.2611], ["Ni", "2a", 0.75, 0.25, 0], ["Ni", "2c", 0.25, 0.25, 0.5949], ["Sb", "2c", 0.25, 0.25, 0.8764], ["As", "2b", 0.75, 0.25, 0.5]], "relaxed_in": "r²SCAN", "starting_structure": "a calculated one from the Open Quantum Materials Database"}, "ground_state": {"method": "r²SCAN", "program": "our DFT code", "energy_above_hull_meV_per_atom": 93, "magnetic_order": "none"}, "notes_on_the_results": {"notes": ["By Löwdin's projections, As's p orbital along the axis of Vzz holds 1.36 electrons, and the two across it 1.15 each on average. These counts move charge from anions to cations, so they compare only between sites with like neighbours, and to about 0.03 electron. In our tests such counts followed large changes of a gradient, but not always those of about 10%.", "The gradient at Ni1 and Ni2 is less sure than the known error says. In our repeats of gradients over 0.3 × 10²¹ V/m² that passed our other checks, our DFT code's and VASP's sizes differed by over a quarter at 17 of 48 sites of Ni and 12 of 44 of Ir, against 4% of all others.", "At Ba, Ni1, Ni2 and Sb, a coarser mesh of k-points may change the gradient by up to a quarter, or by 0.04 × 10²¹ V/m² where it is small."]}, "run_times": {"this_property": ["Our DFT code, r²SCAN single point with electric field gradients, 2 runs (10 atoms): 17 s (968 k-points) and 38 s (1,960 k-points) on 16 vCPUs (Intel Xeon).", "Our DFT code, r²SCAN single point (10 atoms, 432 k-points): 70 s on 4 vCPUs (Intel Xeon).", "Together these used 19 vCPU-minutes."]}}